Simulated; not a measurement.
{"formula": "Co3O4", "space_group": "Fd-3m", "property": "magnetic ordering temperature, exchange couplings and magnons", "method": {"name": "r²SCAN+U (U = 2.3 eV on Co) fit to collinear orders' energies, with a classical Monte Carlo", "program": "The DFT code and UppASD 6.0.2", "known_error": "On oxides and fluorides with a U it was mostly too low, and came within a quarter of the measured ordering temperature for 7 of 9 in our first test but only 1 of 11 in a second, where it gave 0.1 to 2 times the measured one, and it was far too high for a ferromagnetic iodide."}, "notes": ["The couplings are from the energies of collinear orders, with the relaxed crystal held. 9 runs were made, in cells of up to 28 atoms. The k-meshes have 32 to 64 points.", "The magnons are from linear spin-wave theory without anisotropy.", "The Curie–Weiss temperature is much rougher than an ordering temperature, and can have the wrong sign where couplings compete.", "A coupling's neighbours are the number of such pairs that an atom of its first site has, on average.", "With the same couplings, quantum spins S would have mean-field and Curie–Weiss temperatures (S + 1)/S times as large as these classical ones.", "With a U the couplings and magnons may still be too strong. Classical spins order too low, which can hide that in the temperature.", "An element's sites are numbered as they come in the structure.", "The remaining notes are on the crystal's structure and ground state.", "In our tests on oxides, the gap in r²SCAN with a U missed measured ones by 0.5 eV on average, and was about as often too wide as too narrow.", "r²SCAN+U can choose the wrong magnetic order, or give one to a crystal that really has none."], "caution": "Some of these results are doubtful; see the notes after them.", "structure": {"origin_choice": 2, "cell": {"a": 8.084}, "sites": [["Co", "8a", 0.125, 0.125, 0.125], ["Co", "16d", 0.5, 0.5, 0.5], ["O", "32e", 0.2639, 0.2639, 0.2639]], "relaxed_in": "r²SCAN+U (U = 2.3 eV on Co)", "starting_structure": "a measured one from the Crystallography Open Database"}, "values": {"neel_temperature_K": 29, "mean_field_temperature_K": 62, "curie_weiss_temperature_K": -74, "model_keeps_the_order": true, "magnon_bandwidth_meV": 16, "fastest_magnon_speed_km_per_s": 5.8, "slowest_magnon_speed_km_per_s": 3.7, "mean_spins_with_what_they_induce_μB": {"Co1": 3.0}, "chief_couplings": [{"pair": "Co1–Co1", "distance_Å": 3.5, "neighbours": 4, "spins": "75% opposed", "J_meV": -5.09}, {"pair": "Co1–Co1", "distance_Å": 5.72, "neighbours": 12, "spins": "half opposed", "J_meV": -0.86}, {"pair": "Co1–Co1", "distance_Å": 6.7, "neighbours": 12, "spins": "25% opposed", "J_meV": 0.97}]}, "measured": ["The measured magnetic order is antiferromagnetic, at low temperature (quoted by Kuklin et al., Molecules, 2022).", "The measured Néel temperature is 30 K (quoted by Kuklin et al., Molecules, 2022).", "The measured Weiss temperature is −110 K (quoted by Melot et al., arXiv:0811.1386, 2008).", "A real order can be non-collinear, or repeat over a longer distance than any of the few arrangements that are calculated.", "A measured Weiss temperature is the intercept of a fit, and depends on the range that is fitted and on the crystal field as well as on the exchange.", "Measured: Curie-Weiss temperature -110 K (spinel).", "Measured: Curie-Weiss temperature -110 K.", "Measured: Curie-Weiss temperature -53 K (spinel).", "Measured: Néel temperature 33 K (spinel, bulk)."], "ground_state": {"method": "r²SCAN+U", "program": "dft", "energy_above_hull_meV_per_atom": 0, "magnetic_order": "antiferromagnetic"}, "notes_on_the_results": {"notes": ["They are fitted to E = −Σ J e·e over pairs of unit vectors, so a positive J favours parallel spins. There are 3 couplings, out to 6.7 Å, which take in those of longer bonds. The fit misses the energies by 0.69 meV per spin, where those energies span 18 meV per spin. So large a misfit could hide weak couplings that matter, so the results are rough.", "All of one atom's couplings add up to: Co1 +16.0 meV. In such a sum each counts as positive where it favours this order. In the model, parallel spins lie 18 meV per spin above this order, with the structure held.", "In the model this order is stable against every small turn, so no spiral, canting or other order lies lower.", "Couplings that oppose this order cancel 45% of those that favour it. The Monte Carlo's figure is sensitive to errors in that share."]}, "run_times": {"this_property": ["r²SCAN+U single point, 9 runs (spin-polarised): from 20 s (14 atoms, 4×4×4 k-mesh) to 7.9 min (28 atoms, 36 k-points) on 4 vCPUs, summing to 21 min.", "UppASD, classical Heisenberg Monte Carlo temperature scan with the model's ground state and spin waves (4 spins and 56 couplings per cell, supercells of some thousands of spins): 20 s on 16 vCPUs (AMD EPYC).", "Together these used 91 vCPU-minutes."]}}